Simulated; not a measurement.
{"formula": "RbAl(SO4)2", "space_group": "P-3m1", "property": "lattice thermal conductivity", "of": {"temperature_K": 300}, "method": {"name": "harmonic phonons by finite displacements in r²SCAN", "program": "Our DFT code for the forces and phonopy 4.13 for the interpolation, with our own scripts for the force constants and sums", "known_error": "In our tests of r²SCAN, 11 of 136 crystals with a measured structure had an imaginary mode, and in 7 crystals whose lowest mode was at 20i to 73i cm⁻¹, VASP's lay within 9 cm⁻¹ of it."}, "notes": ["The remaining notes are on the crystal's structure and ground state.", "The gap in r²SCAN is typically 20 to 30% too narrow, by our tests."], "caution": "Some of these results are doubtful; see the notes after them.", "values": {"conductivity_W_per_m_K": null}, "structure": {"cell": {"a": 4.993, "c": 7.994}, "sites": [["Rb", "1a", 0, 0, 0], ["Al", "1b", 0, 0, 0.5], ["S", "2d", "1/3", "2/3", 0.297], ["O", "2d", "1/3", "2/3", 0.1159], ["O", "6i", 0.1727, 0.8273, 0.359]], "relaxed_in": "r²SCAN", "starting_structure": "a calculated one from the Materials Cloud three-dimensional crystals database, as copied in the data set Massive Atomic Diversity"}, "ground_state": {"method": "r²SCAN", "program": "our DFT code", "energy_above_hull_meV_per_atom": 35, "magnetic_order": "none"}, "notes_on_the_results": {"notes": ["No conductivity was calculated, since the Boltzmann equation needs every phonon to be real.", "There are imaginary modes at 6 of the 8 wavevectors that were calculated. The lowest calculated mode is 139i cm⁻¹ at Γ. It has 100% of its kinetic energy on O, and moves the atoms mostly perpendicular to c. O moves furthest. So the crystal would distort at 0 K, unless zero-point motion prevents it. Heat can make such a structure stable, which harmonic phonons can't show.", "The remaining notes are on the crystal's structure and ground state.", "The crystal lies 35 meV per atom above another structure of this formula, one from OQMD in space group P-3."]}, "run_times": {"this_property": ["Our DFT code, r²SCAN single point, 42 runs: from 7 s (12 atoms, 72 k-points) to 65 s (24 atoms, 36 k-points) on 4 vCPUs (AMD EPYC), summing to 18 min.", "Our DFT code, r²SCAN single point, 30 runs: from 12 s (36 atoms, 24 k-points) to 30 s (72 atoms, 12 k-points) on 16 vCPUs, summing to 10 min.", "Our DFT code, r²SCAN DFPT permittivity and Born charges with their ground state (12 atoms, 75 k-points, further k-points of its own for the field's response): 10 s on 16 vCPUs (AMD EPYC).", "phonopy, phonon spectrum and thermal properties from given force constants (12 atoms): 4 s on 4 vCPUs (AMD EPYC).", "phonopy, phonon density of states from given force constants (12 atoms): 3 s on 4 vCPUs (AMD EPYC).", "Together these used 3.9 vCPU-hours."]}}